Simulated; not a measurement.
{"formula": "P2S7", "space_group": "P2_1/c", "property": "point defect", "of": {"defect": "Cl on S's site", "site": ["S", "4e", 0.4476, 0.0969, 0.6187]}, "method": {"name": "HSE06 supercell at one k-point, with the atoms held where r²SCAN+rVV10 left them after a search in PBEsol, and corrected for its size", "program": "VASP 6.6.1, with our DFT code for the band gap and the permittivities, and pydefect 0.10.1 for the correction"}, "notes": ["Only the nearest neighbours are listed, so longer bonds may be left out.", "The remaining notes are on the crystal's structure and ground state.", "The gap in r²SCAN+rVV10 is typically 20 to 30% too narrow, by our tests."], "caution": "Some of these results are doubtful; see the notes after them.", "structure": {"cell": {"a": 6.506, "b": 10.755, "c": 12.64, "beta": 93.64}, "sites": [["P", "4e", 0.02, 0.1824, 0.1005], ["P", "4e", 0.3432, 0.7059, 0.8197], ["S", "4e", 0.0325, 0.6461, 0.8224], ["S", "4e", 0.0766, 0.2204, 0.9414], ["S", "4e", 0.1533, 0.6571, 0.1058], ["S", "4e", 0.2336, 0.0708, 0.1548], ["S", "4e", 0.2875, 0.6205, 0.3942], ["S", "4e", 0.404, 0.7404, 0.6605], ["S", "4e", 0.4476, 0.0969, 0.6187]], "relaxed_in": "r²SCAN+rVV10", "starting_structure": "a calculated one from the Materials Project"}, "values": {"host_band_gap_eV": 2.96, "stable_charges": [1, -1], "further_charges_may_be_stable": true, "transition_levels": [{"charges": "+1/-1", "above_valence_band_eV": 1.8, "below_conduction_band_eV": 1.16}]}, "ground_state": {"method": "r²SCAN+rVV10", "program": "our DFT code", "energy_above_hull_meV_per_atom": 0, "magnetic_order": "none"}, "notes_on_the_results": {"notes": ["Charges from +1 to −1 were calculated, in a supercell of 72 atoms whose images lie 12.6 Å apart. There, at one mean-value k-point, away from Γ, VASP relaxed 13 defect structures with PBEsol, and then, with r²SCAN+rVV10, the best at each charge that the defect held. A relaxation stops, often at its first step in the second functional, once it is predicted to gain under 4 meV more in the first or 8 meV in the second, and that gain is counted. One that runs out of steps may have up to 50 meV left. The size correction (after Kumagai and Oba) uses a static permittivity of 4.6 to 6.9 by axis. Of three sites it is on the one that is lowest at a charge of +1, by 1.03 and 1.29 eV in PBEsol. Its other charges were started only there, and on another site its levels may differ. Of the seven sites that S has, only three were calculated.", "VASP then ran HSE06 on three of the defect's structures and on the perfect cell, with the atoms held. Those are the states that were stable in r²SCAN or might become so, and the hybrid hasn't tested any other charge. The valence-band top is the perfect cell's highest level, moved by r²SCAN's step from its k-point to the true top, and the gap of 3.0 eV is HSE06's by our DFT code.", "As the Fermi level rises through the gap, the defect's charge goes from +1 to −1. (+1/−1) lies 1.80 eV above the valence-band top and 1.16 eV below the conduction-band bottom. It takes more than one electron at once, but there the charge 0 lies 0.02 eV higher, so near that a negative U isn't shown.", "Counting from the valence-band top, the study from r²SCAN+rVV10's energies, in the same gap, has (+1/0) at 1.64 eV; (0/−1) at 1.74 eV.", "At a charge of +1, it has 1 P at 1.99 Å, where S had 1 P at 1.92 Å. At a charge of −1, it has 1 P at 2.40 Å, where S had 1 P at 1.92 Å, and lies 0.9 Å off the site.", "HSE06 often makes so wide a gap too narrow, by a few tenths of an eV or, in the widest, by over 2 eV, so levels may lie further from one edge or both than is given, and one just inside the true gap may be missed."], "on_the_method": {"known_error": "Twenty donors' levels were 0.13 eV from measured ones on average, but the eight deeper than 0.1 eV were 0.3 off and the worst 1.2."}}, "run_times": {"this_property": ["Our DFT code, r²SCAN single point (36 atoms, 12 k-points): 14 s on 4 vCPUs (AMD EPYC).", "Our DFT code, r²SCAN single point (36 atoms, 54 k-points): 11 s on 16 vCPUs (AMD EPYC).", "Our DFT code, r²SCAN single point with band energies, 3 runs (36 atoms, 12 k-points): from 10 s (bands at 9 k-points) to 25 s (bands at 61 k-points) on 16 vCPUs (AMD EPYC), summing to 51 s.", "Our DFT code, HSE06 single point with band energies (36 atoms, 8 k-points, bands at 2 k-points): 2.9 min on 32 vCPUs (AMD EPYC).", "Our DFT code, r²SCAN single point with band energies (36 atoms, 24 k-points, bands at 4 k-points): 12 s on 16 vCPUs (AMD EPYC).", "Our DFT code, r²SCAN DFPT Γ-point phonons, permittivity and Born charges with their ground state (36 atoms, 24 k-points, further k-points of its own for the field's response): 3.0 min on 16 vCPUs (AMD EPYC).", "pydefect, finite-size charge corrections, 14 runs: 2 to 3 s each on 4 vCPUs (AMD EPYC), summing to 39 s.", "Its runs, timed or not, include those on the perfect crystal, and the semilocal search for the defect's structures."]}}